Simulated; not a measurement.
{"formula": "KLiPuCl6", "space_group": "P-31c", "property": "magnetic ground state among collinear orders", "method": {"name": "r²SCAN+U (U = 1 eV on Pu)", "program": "dft", "known_error": "Our tests don't give its error for the magnetic order of a compound of Np or Pu, and it can choose the wrong order, or give one to a crystal that really has none."}, "notes": ["The moments are spins alone, and a site's is that within a sphere whose radius is about 0.4 of its atom's shortest bond.", "The values with spin–orbit coupling rest on a further run, with no atom moved and the spins started along c. All the others leave it out. A small change in an actinide's spin doesn't show that the coupling matters little.", "The moments on plutonium are the spins alone, without the orbital moment, which opposes the spin and is usually as large or larger. The real moments on plutonium, and their order, may be quite different, or they may vanish."], "caution": "Some of these results are doubtful; see the notes after them.", "structure": {"cell": {"a": 6.741, "c": 13.667}, "sites": [["K", "2b", 0, 0, 0], ["Li", "2c", "1/3", "2/3", 0.25], ["Pu", "2d", "2/3", "1/3", 0.25], ["Cl", "12i", -0.0024, 0.3637, 0.6429]], "relaxed_in": "r²SCAN+U (U = 1 eV on Pu)", "starting_structure": "a calculated one from the Alexandria database"}, "values": {"magnetic_order": "ferromagnetic", "kind_of_order_is_decided_in_this_method": false, "net_moment_μB_per_formula_unit": 4.0, "magnetisation_T": 0.17, "site_moments_μB": {"Pu": 3.86}, "with_spin_orbit": {"sizes_of_spin_moments_μB": {"Pu": 3.68}, "net_spin_moment_μB_per_formula_unit": 3.86}, "without_it_on_the_same_k_points": {"sizes_of_spin_moments_μB": {"Pu": 3.86}, "net_spin_moment_μB_per_formula_unit": 4.0}, "list_of_orders": [{"order": "parallel spins", "energy_meV_per_magnetic_atom": 0}, {"order": "spins opposed in none of the Pu–Pu pairs at 6.69 Å, none at 6.76 Å and half at 7.86 Å", "energy_meV_per_magnetic_atom": 0.0}, {"order": "spins opposed in none of the Pu–Pu pairs at 6.69 Å, none at 6.76 Å and all at 7.86 Å", "energy_meV_per_magnetic_atom": 0.0}, {"order": "spins opposed in none of the Pu–Pu pairs at 6.69 Å, all at 6.76 Å and all at 7.86 Å", "energy_meV_per_magnetic_atom": 0.3}, {"order": "spins opposed in all of the Pu–Pu pairs at 6.69 Å, half at 6.76 Å and half at 7.86 Å", "energy_meV_per_magnetic_atom": 0.3}]}, "ground_state": {"method": "r²SCAN+U", "program": "dft", "energy_above_hull_meV_per_atom": 0}, "notes_on_the_results": {"notes": ["By their coarse meshes of k-points, the list's energies can be several meV off.", "The lowest orders that were compared lie within 1 meV per magnetic atom of each other, so in this method the crystal would order only below about 10 K, if at all, unless other pairs of spins couple more strongly.", "The magnetic order is undecided, since the lowest states are too close to rank with confidence. One of them has opposed spins and no net moment, and the values are for another.", "This is the lowest state found from ten collinear starts. The list's distances and energies, per Pu, are from rougher runs with fewer k-points, on the structure relaxed from parallel spins. In the rougher runs, an opposed order at +0.3 meV per Pu has a gap in r²SCAN+U that is 0.13 eV wider than parallel spins'. The list leaves out further states, from +0.3 up.", "An order of the f orbitals strains the crystal by up to 0.7% and shifts atoms by up to 0.07 Å, which is averaged out in the structure that is given.", "The electrons with a U may settle in several states, and this is the lowest that a search found in this cell. The orbitals with a U have less symmetry than the starting structure, and the atoms were free to follow. A run that starts from free atoms' orbitals, with high parallel spins, ends instead in another insulating state. That lies 27 meV per atom above the lowest state that a search of the orbitals finds, with both on a starting guess that a learned potential had relaxed and DFT hadn't."]}}